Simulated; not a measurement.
{"formula": "Ni4ZnAl5", "space_group": "P4/mmm", "property": "plasma frequency and Fermi velocity", "method": {"name": "r²SCAN", "program": "The DFT code and BoltzTraP2 26.3.1", "known_error": "In our tests on 28 metals, its plasma frequencies missed the measured ones by 13% in the median and were mostly too high, most of all in the magnets Fe and FeSn, at 1.7 and 2.6 times the measured."}, "notes": ["BoltzTraP2 interpolated the bands from 1020 irreducible k-points. The sums over the Fermi surface are at 300 K, without spin–orbit coupling. The plasma frequency is Drude's, unscreened. All electrons are taken to have one mean free path λ, which isn't calculated. Correlations that make electrons heavier are left out."], "values": {"plasma_frequency_eV": 5.82, "rms_fermi_velocity_1e5_m_per_s": 7.3, "resistivity_times_mean_free_path_1e-16_ohm_m2": 11.0, "lowest_plasma_frequency_eV": 5.32, "highest_plasma_frequency_eV": 6.05, "resistivity_times_mean_free_path_along_best_axis_1e-16_ohm_m2": 10.1, "resistivity_times_mean_free_path_along_worst_axis_1e-16_ohm_m2": 13.3}, "structure": {"cell": {"a": 2.885, "c": 14.826}, "sites": [["Ni", "2g", 0, 0, 0.2094], ["Ni", "2g", 0, 0, 0.4042], ["Zn", "1a", 0, 0, 0], ["Al", "1d", 0.5, 0.5, 0.5], ["Al", "2h", 0.5, 0.5, 0.1191], ["Al", "2h", 0.5, 0.5, 0.309]], "relaxed_in": "r²SCAN", "starting_structure": "a calculated one from the Alexandria database"}, "ground_state": {"method": "r²SCAN", "program": "dft", "energy_above_hull_meV_per_atom": 83, "magnetic_order": "none"}, "notes_on_the_results": {"notes": ["The plasma frequency is 6.05 eV in the ab plane and 5.32 along c, with a root mean square of 5.82. On their own k-mesh, these sums have 0.30 states per eV and atom at the Fermi level.", "The resistivity times λ is 10.1 × 10⁻¹⁶ Ω m² in the ab plane and 13.3 along c, with a harmonic mean of 11.0."]}, "run_times": {"this_property": ["r²SCAN single point with band energies (10 atoms, 392 k-points, bands at 77 k-points): 14 s on 4 vCPUs (Intel Xeon).", "r²SCAN single point with band energies, 6 runs (10 atoms, 392 k-points): from 7 s (bands at 320 k-points) to 24 s (bands at 1,020 k-points) on 16 vCPUs, summing to 84 s.", "BoltzTraP2, band interpolation and Boltzmann transport, 4 runs (10 atoms, 5 bands): from 9 s (162 irreducible k-points) to 17 s (1,020 irreducible k-points) on 4 vCPUs (AMD EPYC), summing to 51 s.", "Together these used 27 vCPU-minutes."]}}